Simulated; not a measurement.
{"formula": "ScZr5In2", "space_group": "Pbam", "property": "optical response and colour of a metal", "method": {"name": "r²SCAN", "program": "dft", "known_error": "In our tests on 21 metals, its reflectance near 633 nm missed the measured one by 4 percentage points in the median, but by 19 to 28 in copper, TiN and AuAl₂, and in an earlier test by 38 in VN."}, "notes": ["The spectrum is that of independent particles, without local fields or spin–orbit coupling. The free electrons' damping isn't calculated, but taken as 0.1 eV. The transitions between bands are smeared by 0.1 eV, and their lifetimes, which would smooth peaks and dips, are left out.", "A reflectance is a flat surface's at normal incidence, and the colour is that of its mirror reflection in daylight. They and ε are means over polarisations. The film is free-standing and has that mean ε, and the sunlight is AM1.5G. The sphere is far smaller than the wavelength, and a value for a range is a mean over photon energy.", "The lowest plasmon is taken as the first energy at which ε₁ rises through zero with an ε₂ under 2, or under 5 if that zero is sharp. The strongest peak of energy loss can lie far higher. Over 8 eV ε₁ often grazes zero, so the plasmon can be many eV wide, and another zero could have counted. Its energy hasn't been tested against measurement."], "structure": {"cell": {"a": 6.335, "b": 12.621, "c": 4.463}, "sites": [["Sc", "2a", 0, 0, 0], ["Zr", "2c", 0, 0.5, 0], ["Zr", "4g", 0.0089, 0.2505, 0], ["Zr", "4h", 0.2418, 0.6284, 0.5], ["In", "4h", 0.2431, 0.8772, 0.5]], "relaxed_in": "r²SCAN", "starting_structure": "a calculated one from the Alexandria database"}, "values": {"unscreened_plasma_energy_of_free_electrons_eV": 2.72, "least_unscreened_plasma_energy_over_polarisations_eV": 2.48, "polarisation_of_plasmon_and_onset": "along c", "lowest_plasmon_eV": 15.68, "interband_onset_eV": null, "reflectance_percent": {"450 nm": 51, "550 nm": 57, "633 nm": 61, "650 nm": 61}, "permittivity_at_633_nm": {"ε1": -6.4, "ε2": 21}, "interband_ε2": {"0.5 eV": 88, "0.75 eV": 67, "1 eV": 48, "1.25 eV": 37, "1.5 eV": 29, "2 eV": 20, "3 eV": 13, "5 eV": 5.5}, "plasmonic_quality_−ε1/ε2_at_633_nm": 0.3, "colour_CIELAB": {"L*": 80, "a*": 1, "b*": 6, "C*": 6}, "sunlight_absorbed_by_an_opaque_piece_percent": 38, "daylight_through_a_10_nm_film_percent": 25, "width_of_hyperbolic_range_eV": 0.0, "absorption_of_a_small_sphere_in_water_um2_per_um3": {"400 to 700 nm": 17, "700 to 1350 nm": 4.4}, "mean_interband_ε2_from_800_to_2500_nm": 51}, "ground_state": {"method": "r²SCAN", "program": "dft", "energy_above_hull_meV_per_atom": 18, "magnetic_order": "none"}, "notes_on_the_results": {"notes": ["The free electrons' plasma energy is 2.72 eV (2.7 along a, 2.5 along b and 3.0 along c). The plasmon is given for light polarised along c, where the crystal conducts best. That polarisation's ε₁ first rises through zero at 5.64 eV, but with an ε₂ of 5.8 that is too damped to count as a plasmon. The lowest zero that is sharp, or has little loss, is the plasmon at 15.68 eV.", "Up to 8 eV, the mean ε₂ of the transitions between bands has a local peak of 9.7 at 6.5 eV. For light polarised along c, the ε₂ of the transitions between bands is already over 1 at 0.3 eV, the lowest energy that is looked at, so no onset is given. A clear window, in which it stays under 1 just above the plasmon, is looked for only where the plasmon lies under 5 eV.", "Between 0.5 and 5 eV, a small sphere of it in water absorbs with its most prominent peak at 4.81 eV, where its cross-section for each volume is 89 μm² per μm³ and ε is −2.3 + 5.4i for the polarisation that absorbs most. The sphere's plasmon needs ε₁ near −3.5 and a small ε₂.", "From 0.50 eV to 0.68 eV, ε₁ is negative for one polarisation and positive for another, and that is the widest of several such stretches. But to count as hyperbolic it has to be larger in size than ε₂ in both, and no such range is 0.05 eV wide. Within that stretch it comes nearest at 0.62 eV, where ε is −1.5 + 73i along a, 2.2 + 82i along b and −15 + 82i along c."]}, "run_times": {"this_property": ["r²SCAN single point with independent-particle optics (16 atoms, 180 k-points, 90-point k-mesh for the optics, 261 bands, k·p interpolation between the k-points): 63 s on 16 vCPUs (AMD EPYC)."]}}